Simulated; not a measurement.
{"formula": "Li4SrCu3F12", "space_group": "Im-3", "property": "magnetic ground state among collinear orders", "method": {"name": "r²SCAN", "program": "dft", "known_error": "On insulators without a U in our tests, it told rightly whether a magnet has a net moment or is an antiferromagnet in 124 of 135, missed measured ordered moments by 0.4 μB on average, and gave an order to 9 of 22 that really have none. Its competing phases and elements may have used any of our builds. Put on one zero, their energies agreed within 0.13 meV per atom in nine of ten, but about one magnetic run in fifty ended in another state."}, "notes": ["The moments are spins alone, and a site's is that within a sphere whose radius is about 0.4 of its atom's shortest bond."], "caution": "Some of these results are doubtful; see the notes after them.", "values": {"magnetic_order": "ferromagnetic", "kind_of_order_is_decided_in_this_method": false, "net_moment_μB_per_formula_unit": 3.0, "magnetisation_T": 0.17, "site_moments_μB": {"Cu": 0.76, "F": 0.06}, "list_of_orders": [{"order": "parallel spins", "energy_meV_per_magnetic_atom": 0}, {"order": "spins opposed in all of the Cu–Cu pairs at 3.70 Å", "energy_meV_per_magnetic_atom": 0.1}, {"order": "spins opposed in 2/3 of the Cu–Cu pairs at 3.70 Å", "energy_meV_per_magnetic_atom": 0.5}, {"order": "spins opposed in 1/3 of the Cu–Cu pairs at 3.70 Å", "energy_meV_per_magnetic_atom": 0.6}]}, "structure": {"cell": {"a": 7.409}, "sites": [["Li", "8c", 0.25, 0.25, 0.25], ["Sr", "2a", 0, 0, 0], ["Cu", "6b", 0, 0.5, 0.5], ["F", "24g", 0, 0.1732, 0.3106]], "relaxed_in": "r²SCAN", "starting_structure": "a calculated one from the Alexandria database"}, "ground_state": {"method": "r²SCAN", "program": "dft", "energy_above_hull_meV_per_atom": 0}, "notes_on_the_results": {"notes": ["By their coarse meshes of k-points, the list's energies can be several meV off.", "The lowest orders that were compared lie within 1 meV per magnetic atom of each other, so in this method the crystal would order only below about 10 K, if at all, unless other pairs of spins couple more strongly.", "The magnetic order is undecided, since the lowest states are too close to rank with confidence. One of them has opposed spins and no net moment, and the values are for another.", "This is the lowest state found from five collinear starts. The list's distances and energies, per Cu, are from rougher runs with fewer k-points, on the structure relaxed from parallel spins. With the full k-points, and relaxed only where that promised a gain, the best other state lies 0.1 meV per Cu higher. The list leaves out the state without moments, which lies at +676.", "Without a U, the gap in r²SCAN of a compound with moments on an open d shell can be several times too narrow."]}}